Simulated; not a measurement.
{"step": "CCHCHCHCCHCHC* → CCHCHCHC* + CHCHC*", "face": "Rh(111)", "about": "Part of a network of reactions for the thermal atomic layer deposition of Rh on itself. The slab was cut from the crystal at rev-vdW-DF2's lattice (a = 3.811 Å), and is 6.6 Å thick, with its lowest 50% of atoms held. In rev-vdW-DF2's tests of this slab with Cl, CO and an adatom, a finer k-mesh than the energies' moved an energy of adsorption by up to 0.01 eV (0.6%), a wider cell (where the site was the same) by 0.04 eV (2.1%), and more held layers by 0.06 eV (3.0%), where the percentages are of those energies' mean size. The clean slab has no moment in rev-vdW-DF2, but r²SCAN+rVV10 has a magnetic state that is 3 meV an atom lower, which isn't used.", "method": "Plane-wave PAW DFT in our DFT code. rev-vdW-DF2 made the structures and vibrations, from starts that learned potentials proposed, and r²SCAN+rVV10, optB88-vdW and RPBE are single points on those structures. optB88-vdW is close kin to rev-vdW-DF2, so their agreement shows little, and RPBE has no dispersion, so it binds large fragments too weakly. A star marks what is adsorbed. Each fragment is alone in its cell on a clean face, where a film that grows is crowded and rough. Energies are electronic, with no zero-point energy unless they say so. The slab is Rh64, with its lowest 32 atoms held, in a cell of 1.01 nm² by 25 Å, with a dipole correction. Its k-mesh is 2×2 shifted for structures and 3×3 shifted for energies, which are extrapolated from a Gaussian smearing of 0.2 eV. Each energy had a search for lower electronic states. rev-vdW-DF2's also tested for a magnet, and the other methods have spin only where it found one. Wavenumbers are with the slab held still, so by the reduced mass the stretch of a bond to one of its atoms is too low, by up to about half where that atom is much the lighter. Reactants and products are each at their lowest found, and apart, from runs that aren't among those timed here. Atoms count as bonded within 1.22 times the sum of their covalent radii plus 0.1 Å, and hollows of different stacking aren't told apart.", "search": "The learned potential PET-MAD began 18 scans and 40 guesses with the bonds half made, and refined the lowest, which it also tried at 24 other places. Another learned potential climbed from 32 copies of the lowest tops. DFT tried 3 of the lowest paths, and a lower one may exist. Moves between sites and conformers are taken to be faster than the step. One calculator jumped between all these structures, which is the likely cause of any warning on its trajectory's energy.", "known_errors": ["Against 15 barriers of small molecules on Ru, Rh, Ir and NiAl, derived from measurements (three are those of functionals that match molecular beams, one of them RPBE), the mean absolute error was 0.41 eV (46% of the mean size) in rev-vdW-DF2, 0.50 (55%) in r²SCAN+rVV10, 0.35 (39%) in optB88-vdW and 0.16 (18%) in RPBE. On average rev-vdW-DF2 put the 7 from the gas 0.56 eV (77%) too low, the 5 splittings on the surface 0.29 eV (31%) too low and the 3 recombinations 0.28 eV (22%) too high. In rev-vdW-DF2, 29 differences between them of over 0.2 eV (0.87 on average) were 58% off, and 86% had the right sign. So rev-vdW-DF2 missed our pass mark (0.2 eV and 25%, with differences under 50% off and 85% right in sign). RPBE met it. Trends between faces are barely tested. No measured case had a halogen, a precursor or a large ligand, or was on Mo or a silicide.", "A random 162 steps were searched again on PET-MAD alone, about three times as hard and from another seed. In rev-vdW-DF2 its top was over 0.1 eV lower (about 14% of a typical barrier) in 24, and that much higher in 11. Only 10 of the lower ones were converged saddles that lead to the products, and those were at most 0.5 eV lower.", "As a test of the program alone, VASP made r²SCAN+rVV10 single points on the same structures for 1099 steps of smaller fragments without spin. Its barriers differed from our DFT code's by a mean 0.004 eV (0.6% of their mean size), and by at most 0.03."], "outcome": "The top is a saddle that was converged on DFT's forces, with a negative curvature along its mode. DFT relaxations from its two sides gave the structures before and after it. Those could stop at 0.05 eV/Å, so either may be a shelf and no true minimum.", "top_above_the_reactants_eV": {"rev-vdW-DF2": 1.32, "r²SCAN+rVV10": 1.37, "optB88-vdW": 1.28, "RPBE": 1.23, "range": "0.14 eV, 11% of their mean size (0.09 eV without RPBE)"}, "reaction_energy_eV": {"rev-vdW-DF2": 0.22, "r²SCAN+rVV10": 0.16, "optB88-vdW": 0.2, "RPBE": 0.06, "range": "0.16 eV, 100% of their mean size (0.06 eV without RPBE)", "signs": "agree"}, "rates": {"about": "By transition-state theory, at kT/h over the highest in free energy of the top and the two sides, with no tunnelling, diffusion or count of equivalent paths. Where two fragments meet, a constant is per site, and is to be multiplied by both coverages. The adsorbate's atoms vibrate harmonically on a rigid slab, with imaginary modes and those under 50 cm⁻¹ raised to that, which understates the entropy of what is loosely bound.", "°C": [200, 300, 400], "forward": {"rev-vdW-DF2_zero_point_change_to_the_top_eV": -0.08, "rev-vdW-DF2_prefactor_over_the_top_at_300_°C_per_s": "3.6e+13", "log10_rate_constant_per_s": {"rev-vdW-DF2": [0.3, 2.7, 4.4], "r²SCAN+rVV10": [-0.3, 2.2, 4.0], "optB88-vdW": [0.7, 3.0, 4.7], "RPBE": [1.3, 3.5, 5.1], "range": [1.6, 1.3, 1.1], "range_without_RPBE": [1.0, 0.8, 0.7]}}, "backward": {"rev-vdW-DF2_zero_point_change_to_the_top_eV": -0.02, "rev-vdW-DF2_prefactor_over_the_top_at_300_°C_per_s": "5.2e+12", "log10_rate_constant_per_s": {"rev-vdW-DF2": [1.2, 3.2, 4.6], "r²SCAN+rVV10": [-0.1, 2.2, 3.8], "optB88-vdW": [1.4, 3.4, 4.8], "RPBE": [0.5, 2.7, 4.2], "range": [1.5, 1.2, 1.0], "range_without_RPBE": [1.5, 1.2, 1.0]}}}, "in_rev-vdW-DF2": {"apart": {"CCHCHCHCCHCHC*": "C to 3 Rh (×2); C to 1 Rh (×5); C to 2 Rh", "CHCHC*": "C to 3 Rh; C to 1 Rh; C to 2 Rh", "CCHCHCHC*": "C to 3 Rh (×2); C to 1 Rh (×2)"}, "along_the_path": {"before": {"eV_against_the_top_on_the_structures_mesh": -1.18, "parting_C4–C6_Å": 1.45, "bonded": "C to 3 Rh (×2); C to 1 Rh (×5); C to 2 Rh"}, "top": {"eV_against_the_top_on_the_structures_mesh": 0.0, "parting_C4–C6_Å": 2.01, "bonded": "C to 3 Rh (×3); C to 1 Rh (×4)"}, "after": {"eV_against_the_top_on_the_structures_mesh": -0.98, "parting_C4–C6_Å": 2.99, "bonded": "C to 3 Rh (×3); C to 1 Rh (×2); C to 2 Rh"}}, "at_the_top": {"bonds_to_the_slab_Å": {"C1–Rh(s)": [1.94, 2.0, 2.02], "C2–Rh(s)": [2.37], "C4–Rh(s)": [2.04], "C6–Rh(s)": [1.98, 1.99, 2.27], "C7–Rh(s)": [2.31], "C11–Rh(s)": [2.3], "C13–Rh(s)": [1.95, 1.98, 2.05]}, "own_bonds_Å": {"C1–C2": 1.44, "C2–C4": 1.42, "C6–C7": 1.43, "C7–C9": 1.42, "C9–C11": 1.42, "C11–C13": 1.42}, "bader_charge_e": -0.94, "bader_charges_e": {"C1": -0.35, "C2": -0.04, "C4": -0.12, "C6": -0.26, "C7": -0.06, "C9": -0.01, "C11": -0.05, "C13": -0.33}, "work_function_eV": {"clean": 5.43, "with_it": 4.41}, "d_band_centre_of_the_bonded_atoms_when_clean_eV": -1.77, "largest_move_of_a_slab_atom_Å": 0.21, "wavenumbers_cm-1": "490i 108 158 207 246 266 305 372 401 417 439 475 498 507 521 609 659 720 735 812 822 854 897 973 1049 1105 1131 1172 1174 1203 1304 1324 1398 1411 2998 3032 3034 3054 3075", "structure_Å": "C1 0.00 0.00 1.28; C2 -1.08 -0.03 2.23; H3 -1.03 0.59 3.13; C4 -2.22 -0.84 2.02; H5 -3.02 -0.77 2.77; C6 -2.40 -2.75 1.45; C7 -3.33 -3.41 2.32; H8 -4.06 -2.81 2.86; C9 -3.20 -4.77 2.69; H10 -3.94 -5.16 3.40; C11 -2.18 -5.66 2.27; H12 -2.08 -6.61 2.80; C13 -1.23 -5.30 1.27; Rh(s) 1.43 0.91 0.21; Rh(s) 0.21 -1.44 -0.01; Rh(s) -1.31 0.99 0.10; Rh(s) -2.64 -1.33 0.09; Rh(s) -3.99 -3.71 0.13; Rh(s) -1.21 -3.67 0.16; Rh(s) -2.68 -6.12 0.07; Rh(s) 0.12 -6.08 0.10"}}, "run_times": ["a search for a fragment's poses with the learned potential PET-MAD (77 atoms): 469 s on 16 vCPUs (AMD EPYC).", "a search for a step's saddles with the learned potential PET-MAD (77 atoms): 929 s on 16 vCPUs (AMD EPYC).", "rev-vdW-DF2 search for a saddle and its ends in our DFT code, with the learned potential PET-MAD choosing the steps, 2 runs (77 atoms): 381 to 677 s each on 16 vCPUs (AMD EPYC).", "rev-vdW-DF2 relaxation of a slab in our DFT code (64 atoms): 27 s on 16 vCPUs (AMD EPYC).", "rev-vdW-DF2 single point on a slab in our DFT code, with a search for lower electronic states, 3 runs (64 to 77 atoms): 18 to 347 s each on 16 vCPUs (AMD EPYC).", "r²SCAN+rVV10 single point on a slab in our DFT code, with a search for lower electronic states, 2 runs (64 to 77 atoms): 101 to 194 s each on 16 vCPUs (AMD EPYC).", "optB88-vdW single point on a slab in our DFT code, with a search for lower electronic states, 2 runs (64 to 77 atoms): 40 to 74 s each on 16 vCPUs (AMD EPYC).", "RPBE single point on a slab in our DFT code, with a search for lower electronic states, 2 runs (64 to 77 atoms): 29 to 56 s each on 16 vCPUs (AMD EPYC).", "searches for saddles and their ends with a learned potential, and not DFT (77 atoms): 19 s on one shared H100.", "rev-vdW-DF2 force constants of an adsorbate by finite differences in our DFT code, 3 runs (77 atoms): 432 to 540 s each on 16 vCPUs (AMD EPYC)."]}